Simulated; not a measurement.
{"formula": "C26H40O2", "space_group": "P-1", "property": "spin–orbit splittings at the band edges", "method": {"name": "r²SCAN with spin–orbit coupling", "program": "dft", "known_error": "In our tests on 11 semiconductors with no atom heavier than tellurium, r²SCAN's split-off energies were typically 5% under the measured ones (in Carrier and Wei, arXiv:cond-mat/0403409), while its gaps are usually too narrow, and its spin splittings have had only one test against measurement (Sakano et al., arXiv:1205.3005)."}, "notes": ["The bands, and so the gap, were made self-consistent with spin–orbit coupling, with no atom moved.", "The crystal has an inversion, which with time reversal keeps every level twofold, so no band's spins are split.", "Coordinates of k are in the reciprocal axes of the conventional cell.", "The remaining notes are on the crystal's structure and ground state.", "In a crystal of molecules, the gap in r²SCAN+rVV10 was typically 35 to 45% narrower than by G₀W₀ in our tests."], "values": {"r²SCAN_gap_without_the_coupling_eV": 3.13, "r²SCAN_gap_with_the_coupling_eV": 3.13, "valence_top_at": "zone-boundary point k = (0.5, 0.5, 0.5)", "conduction_bottom_at": "zone-boundary point k = (0.5, 0.5, 0.5)", "valence_spin_splitting_meV": 0, "valence_spin_splitting_coefficient_α_eV_Å": 0, "conduction_spin_splitting_meV": 0, "conduction_spin_splitting_coefficient_α_eV_Å": 0}, "structure": {"cell": {"a": 7.19, "b": 8.976, "c": 9.117, "alpha": 63.9, "beta": 90.42, "gamma": 89.3}, "sites": [["C", "2i", 0.0085, 0.2495, 0.4433], ["C", "2i", 0.0392, 0.7989, 0.0149], ["C", "2i", 0.0982, 0.2737, 0.8459], ["C", "2i", 0.1458, 0.3196, 0.3062], ["C", "2i", 0.257, 0.3627, 0.8836], ["C", "2i", 0.2815, 0.8879, 0.5005], ["C", "2i", 0.2904, 0.8869, 0.3497], ["C", "2i", 0.3053, 0.4037, 0.3496], ["C", "2i", 0.3942, 0.4391, 0.7449], ["C", "2i", 0.4189, 0.9649, 0.7075], ["C", "2i", 0.4247, 0.963, 0.5535], ["C", "2i", 0.4469, 0.4751, 0.2139], ["C", "2i", 0.441, 0.9611, 0.2468], ["H", "2i", 0.029, 0.1095, 0.0965], ["H", "2i", 0.0256, 0.361, 0.7341], ["H", "2i", 0.0463, 0.6523, 0.5273], ["H", "2i", 0.074, 0.1532, 0.5541], ["H", "2i", 0.0735, 0.4088, 0.1956], ["H", "2i", 0.098, 0.7022, 0.9859], ["H", "2i", 0.1546, 0.8598, 0.0442], ["H", "2i", 0.1559, 0.1752, 0.8183], ["H", "2i", 0.2001, 0.2201, 0.2792], ["H", "2i", 0.1823, 0.8303, 0.3092], ["H", "2i", 0.1999, 0.4602, 0.913], ["H", "2i", 0.2503, 0.5035, 0.3765], ["H", "2i", 0.304, 0.9074, 0.7876], ["H", "2i", 0.331, 0.2754, 0.9944], ["H", "2i", 0.3216, 0.5287, 0.6345], ["H", "2i", 0.3748, 0.3147, 0.4621], ["H", "2i", 0.377, 0.5635, 0.1011], ["H", "2i", 0.4505, 0.3426, 0.7139], ["H", "2i", 0.4449, 0.9588, 0.1288], ["H", "2i", 0.5029, 0.3754, 0.1874], ["O", "2i", 0.142, 0.8212, 0.6073]], "relaxed_in": "r²SCAN+rVV10", "starting_structure": "a measured one from the Crystallography Open Database"}, "ground_state": {"method": "r²SCAN+rVV10", "program": "dft", "energy_above_hull_meV_per_atom": 90, "magnetic_order": "none"}, "notes_on_the_results": {"notes": ["Without the coupling, neither edge is a threefold level that lies clear of the other bands, so no split-off energy is given.", "The remaining notes are on the crystal's structure and ground state.", "Its volume ends 5% smaller than in the measured structure from which it began. The calculation leaves out thermal and zero-point expansion."]}, "run_times": {"this_property": ["r²SCAN single point, 2 runs (68 atoms): 7 s (24 k-points) and 13 s (80 k-points) on 16 vCPUs (AMD EPYC).", "r²SCAN single point with band energies, 3 runs (68 atoms, 24 k-points): from 9 s (bands at 24 k-points) to 26 s (bands at 107 k-points) on 16 vCPUs, summing to 52 s.", "r²SCAN+SOC single point with band energies (68 atoms, 24 k-points, with a search for the band edges over many further k-points): 35 s on 16 vCPUs (Intel Xeon).", "Together these used 29 vCPU-minutes."]}}